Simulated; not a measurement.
{"material": "amorphous Ti₆₈Zr₃₂ oxide", "nominal_atomic_percent": {"O": 66.67, "Ti": 22.67, "Zr": 10.67}, "how_its_cells_were_made": "The learned potential PET-MAD-S 1.6 cooled 6 melts of about 102 atoms (starting temperature 3400 to 4100 K) at 74 to 90 K/ps, with its pressure corrected to DFT's, to 45% of their starting temperature, and then to 300 K in a few ps. VASP, in r²SCAN+rVV10 without spin, then relaxed each glass's atoms and volume at 0 K. Springs kept the hot anions from pairing. So fast a quench leaves more disorder than a real glass has, and the composition may really crystallise or unmix.", "cell": "Number 4 of 6. One cell's values scatter about the glass's.", "atoms_in_the_cell": {"O": 66, "Ti": 23, "Zr": 10}, "structure": {"method": "A learned potential's quench, last relaxed in r²SCAN+rVV10 by our DFT code.", "cubic_cell_side_angstrom": 10.567, "positions_angstrom": {"O": [[4.78, 7.03, 6.74], [4.35, 1.3, 4.03], [7.33, 0.05, 5.9], [5.3, 1.46, 9.09], [0.57, 8.86, 3.43], [6.07, 5.59, 8.37], [10.55, 0.99, 2.34], [2.0, 4.73, 8.32], [10.53, 6.35, 9.34], [7.7, 8.32, 2.85], [7.82, 9.63, 8.26], [9.57, 5.99, 4.28], [7.7, 1.77, 7.91], [6.91, 3.5, 9.78], [2.68, 8.73, 5.32], [5.51, 1.84, 6.39], [2.23, 6.53, 3.98], [1.81, 0.58, 5.03], [10.49, 7.83, 6.81], [8.14, 7.02, 7.7], [1.13, 4.0, 4.98], [9.95, 10.37, 7.03], [7.64, 5.83, 2.52], [9.6, 3.44, 3.58], [9.75, 0.49, 4.64], [3.79, 4.14, 3.68], [5.39, 1.64, 1.32], [9.67, 3.6, 9.03], [0.98, 5.27, 2.21], [7.3, 0.34, 2.92], [1.35, 8.06, 0.71], [7.78, 4.41, 7.14], [9.2, 8.66, 4.9], [6.93, 9.01, 0.24], [5.98, 3.19, 3.41], [1.33, 1.7, 8.2], [2.92, 0.74, 1.76], [7.24, 5.47, 5.0], [9.97, 7.01, 1.84], [2.47, 6.81, 7.21], [1.41, 0.11, 10.52], [9.66, 0.95, 9.6], [10.12, 5.18, 7.06], [4.74, 9.61, 1.08], [5.45, 8.94, 8.55], [5.62, 6.9, 0.79], [7.84, 2.57, 5.29], [10.13, 2.51, 6.16], [3.97, 3.54, 0.99], [7.53, 0.88, 0.16], [5.19, 4.58, 6.13], [1.95, 2.73, 2.81], [10.09, 9.0, 9.29], [3.3, 9.09, 9.78], [4.76, 9.34, 4.1], [2.99, 8.26, 2.36], [4.32, 10.21, 6.71], [5.08, 6.49, 3.8], [8.98, 3.41, 0.94], [4.42, 3.83, 8.82], [3.98, 6.86, 9.31], [1.73, 9.6, 7.6], [9.34, 9.33, 1.01], [8.36, 6.56, 10.51], [1.26, 2.97, 0.06], [7.14, 7.85, 5.75]], "Ti": [[10.24, 7.72, 0.1], [5.5, 4.75, 4.3], [6.47, 6.28, 6.7], [8.57, 9.98, 9.97], [2.78, 9.59, 0.88], [5.15, 2.87, 10.29], [4.02, 2.55, 2.53], [6.32, 0.08, 1.35], [8.06, 7.07, 4.21], [3.82, 7.79, 3.96], [2.02, 4.67, 3.63], [0.98, 3.33, 8.9], [8.8, 1.26, 6.45], [3.95, 5.62, 8.09], [0.68, 0.06, 8.7], [1.32, 1.55, 1.24], [0.77, 6.34, 7.67], [8.52, 2.45, 10.08], [3.6, 10.46, 5.04], [8.61, 8.59, 6.82], [5.09, 8.32, 10.25], [1.2, 7.33, 2.55], [7.28, 7.21, 1.29]], "Zr": [[6.1, 0.2, 7.68], [8.58, 5.39, 8.8], [9.16, 4.28, 5.48], [9.47, 4.91, 2.24], [3.51, 8.54, 7.68], [0.5, 2.04, 4.25], [9.23, 9.83, 3.05], [6.11, 3.32, 7.62], [0.65, 9.4, 5.56], [6.41, 1.45, 4.52]]}}, "density": {"method": "The volume that VASP's r²SCAN+rVV10 gave after the learned potential's quench.", "known_error": "It was 4% from the measured density (root mean square) in 45 oxide glasses and dense films.", "g_per_cm3": 4.32}, "thermal_conductivity": {"method": "Calculated by the harmonic theory of Allen and Feldman, in r²SCAN+rVV10 without spin, by our plane-wave PAW DFT code. That relaxed the cell's atoms again at its volume, to 0.003 eV/Å, and found its force constants by perturbation theory, at 500 eV and Γ. They were interpolated to 4×4×4 wavevectors, with the long-ranged forces of the Born charges. A mode's diffusivity sums its couplings to the others by the heat flux, and we gave that sum's delta function a Gaussian's standard deviation of 1.2 meV, which is four spacings of the lower half of the modes. The modes have Bose–Einstein statistics, and the structure is frozen at every temperature. Anharmonicity, the long free paths of sound waves, any electrons' heat and a film's interfaces are left out.", "known_error": "It usually reads low, and it failed its check on films. For about 55 bulk oxide glasses at room temperature, it gave a median 0.8 of the measured value, and 0.65 to 1.1 for eight in ten. About a quarter of those were measured as diffusivities, which we multiplied by our own heat capacities. For 19 oxide and nitride films the median was 0.8 too, but that range was 0.5 to 1.6, and it predicted the changes between one laboratory's films no better than assuming none. In–Zn and In–Ga–Zn oxides read 0.45 to 0.75, and no oxide of Hf or Zr could be checked. Other temperatures are nearly unchecked, and the cold values can be much lower still, as Si₃N₄'s was at 100 K.", "at_300_k_w_per_m_k": 1.06, "along_x_y_and_z_at_300_k_w_per_m_k": [1.05, 1.12, 1.01], "by_temperature_w_per_m_k": {"100 K": 0.471, "150 K": 0.695, "200 K": 0.86, "250 K": 0.978, "300 K": 1.06, "400 K": 1.17, "500 K": 1.23, "600 K": 1.26}}, "dielectric_response": {"method": "Perturbation theory in r²SCAN+rVV10 by our DFT code, on a shifted 2×2×2 mesh, with the ions' part from the harmonic modes at Γ. One soft mode can dominate that part in a cell.", "known_error": "These weren't themselves checked against measurements. In 356 oxide cells both constants were a median 2% above those of a method in VASP, whose static constant erred by about 25% against measured oxides. That one was 1.6 to 1.8 times too high for five of nine films with much La or Zr, and only 0.4 to 0.6 of the four highest measured constants, those of Nb₂O₅, SrTa₂O₆, LaLuO₃ and a bismuth borate.", "electronic_dielectric_constant": 5.15, "static_dielectric_constant": 26.4, "mean_born_charges_e": {"O": -2.56, "Ti": 4.99, "Zr": 5.43}}, "run_times": ["r²SCAN+rVV10 relaxation, perturbation theory with a field and Allen–Feldman sums in our DFT code (99 atoms): 529 s on 16 vCPUs (AMD EPYC)."]}